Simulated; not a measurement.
{"formula": "RbYbP4O12", "space_group": "P2_1/c", "property": "relaxed structure and formation energy", "method": {"name": "r²SCAN", "program": "dft", "known_error": "On oxides and halides in our tests, it missed measured formation enthalpies by 0.07 eV per atom and volumes by 1% on average. Its competing phases and elements may have used any of our builds. Put on one zero, their energies agreed within 0.13 meV per atom in nine of ten, but about one magnetic run in fifty ended in another state."}, "notes": ["A learned potential took the relaxation's first steps, and DFT finished it. No distortion of lower symmetry was looked for, except any that an order of spins or orbitals brings, so the crystal may be unstable against one.", "The values with spin–orbit coupling rest on a further run, with no atom moved and the spins started along c. All the others leave it out.", "The hull is built from a list of measured and predicted phases of these elements, in the same method. Most of those were relaxed by a learned potential and then loosely by DFT, which in a few left the potential's cell as it was.", "A label such as P1 counts that element's sites, in the structure's order.", "The formation energy is relative to bcc Rb, fcc Yb, black P (measured enthalpies usually start from red P or else from white P, which lies higher) and O₂ molecules.", "Our list of phases has no other structure of this formula, so none was compared.", "r²SCAN binds trivalent Yb too weakly, by about 0.6 eV for each Yb atom beyond its usual error, and divalent YbCl₂ by 0.4, in our tests against measurement. It also puts Yb's filled 4f levels too high, which narrows the gap of a compound of divalent Yb or closes it.", "Beside the open 4f shell of trivalent Ce, Eu or Yb, the gap in r²SCAN usually opens at the 4f levels, and was 4 to 8 times too narrow in our tests on five oxides.", "With spin–orbit coupling a gap in r²SCAN is usually too narrow, so it needn't be nearer the real one than the gap without.", "r²SCAN can choose the wrong magnetic order, or give one to a crystal that really has none."], "caution": "Some of these results are doubtful; see the notes after them.", "values": {"formation_energy_eV_per_atom": -2.593, "energy_above_hull_meV_per_atom": 0, "cohesive_energy_eV_per_atom": 5.39, "band_gap_eV": 1.09, "gap_is_direct": true, "least_direct_gap_eV": 1.09, "density_g_per_cm3": 4.03, "volume_Å3_per_atom": 13.15, "magnetic_order": "ferromagnetic", "kind_of_order_is_decided_in_this_method": false, "net_moment_μB_per_formula_unit": 1.0, "formation_energy_with_spin_orbit_eV_per_atom": -2.6, "band_gap_with_spin_orbit_eV": 0.84, "dimensions_of_bonding": 3, "is_polar": false, "nearest_neighbours_Å": {"P–O": 1.48, "Yb–O": 2.26, "Rb–O": 2.91}, "neighbours": {"Rb": "13 O at 2.91 to 3.67 Å [1 more O at 3.93 Å]", "Yb": "8 O at 2.26 to 2.41 Å [YbO₈ square antiprism]", "P1, P2, P3 and P4": "4 O at 1.48 to 1.61 Å", "O1": "2 P at 1.61 Å (124° apart)", "O2": "1 P at 1.49 Å, 1 Yb at 2.41 Å and 2 Rb at 3.03 and 3.66 Å", "O3, O5, O9, O11 and O12": "1 P at 1.48 to 1.49 Å, 1 Yb at 2.28 to 2.36 Å and 1 Rb at 2.95 to 3.31 Å", "O4, O6 and O7": "2 P at 1.59 to 1.61 Å (130 to 133° apart) and 1 Rb at 3.18 to 3.49 Å", "O8": "1 P at 1.49 Å and 1 Yb at 2.26 Å", "O10": "1 P at 1.49 Å, 1 Yb at 2.29 Å and 1 Rb at 2.91 Å"}, "shortest_distances_of_other_pairs_Å": {"Rb–P": 3.49, "Rb–Yb": 4.0}, "lowest_mixture_of_other_formulas": [{"formula": "YbP3O9", "space_group": "R-3", "share_of_atoms": 0.722, "formation_energy_eV_per_atom": -2.632}, {"formula": "RbPO3", "space_group": "P2_1/c", "share_of_atoms": 0.278, "formation_energy_eV_per_atom": -2.446, "structure_is_from": "the Materials Project"}], "energy_above_that_mixture_meV_per_atom": -13}, "measured": ["Measured at an unlisted temperature: a = 10.202 Å, b = 8.797 Å, c = 12.683 Å and β = 124.21° (Zhu and Chen, Acta Crystallographica E, 2012; COD 2237250). The relaxed volume is 0.6% larger. In the measured cell, the relaxed fractional coordinates put every atom within 0.05 Å of its measured place.", "Measured: volume 13.08 Å³/atom (296 K, diffraction)."], "structure": {"cell": {"a": 10.23, "b": 8.811, "c": 12.694, "beta": 124.17}, "sites": [["Rb", "4e", 0.2344, 0.0619, 0.0434], ["Yb", "4e", 0.3159, 0.727, 0.8169], ["P", "4e", 0.0246, 0.0244, 0.2791], ["P", "4e", 0.1988, 0.6123, 0.024], ["P", "4e", 0.3261, 0.1712, 0.3679], ["P", "4e", 0.3892, 0.0919, 0.7419], ["O", "4e", 0.0369, 0.5511, 0.9001], ["O", "4e", 0.0725, 0.5859, 0.7173], ["O", "4e", 0.1347, 0.5938, 0.3022], ["O", "4e", 0.155, 0.157, 0.3447], ["O", "4e", 0.1638, 0.7147, 0.0986], ["O", "4e", 0.2676, 0.0472, 0.5962], ["O", "4e", 0.2798, 0.2101, 0.7554], ["O", "4e", 0.2988, 0.671, 0.9822], ["O", "4e", 0.3709, 0.0265, 0.3358], ["O", "4e", 0.4237, 0.5425, 0.3246], ["O", "4e", 0.4303, 0.2442, 0.4942], ["O", "4e", 0.4759, 0.6768, 0.7433]], "relaxed_in": "r²SCAN", "before_relaxation": {"source": "a measured one from the Crystallography Open Database", "space_group": "P2_1/c", "cell": {"a": 10.202, "b": 8.797, "c": 12.683, "beta": 124.21}, "sites": [["Rb", "4e", 0.2307, 0.0652, 0.0423], ["Yb", "4e", 0.3162, 0.7275, 0.8177], ["P", "4e", 0.0244, 0.0245, 0.2795], ["P", "4e", 0.1979, 0.6123, 0.024], ["P", "4e", 0.3257, 0.1715, 0.3673], ["P", "4e", 0.3895, 0.0916, 0.7422], ["O", "4e", 0.0364, 0.5496, 0.8994], ["O", "4e", 0.0721, 0.5858, 0.7179], ["O", "4e", 0.1341, 0.5941, 0.3024], ["O", "4e", 0.1553, 0.1572, 0.3448], ["O", "4e", 0.1613, 0.7147, 0.0976], ["O", "4e", 0.2681, 0.0466, 0.5966], ["O", "4e", 0.2798, 0.2086, 0.7556], ["O", "4e", 0.298, 0.6717, 0.9824], ["O", "4e", 0.3706, 0.0274, 0.3358], ["O", "4e", 0.4263, 0.5414, 0.3251], ["O", "4e", 0.4303, 0.2434, 0.4937], ["O", "4e", 0.477, 0.6773, 0.7445]]}}, "notes_on_the_results": {"notes": ["The lowest orders that were compared lie within 1 meV per magnetic atom of each other, so in this method the crystal would order only below about 10 K, if at all, unless other pairs of spins couple more strongly.", "Through its 8 O, Yb shares corners with 8 P. Through its 4 O, each P shares corners with 2 Yb and 2 P (P–O–P 124 to 133°). That count leaves out Rb.", "The relaxed crystal is itself among the listed phases, one from the Materials Project, and the Materials Project or the COD lists a sample in its space group.", "The magnetic order is undecided, since the lowest states are too close to rank with confidence.", "The band gap is direct, at Γ. Both edges of the gap belong to the minority spin. The conduction bands are as low at the zone-boundary point k = (0.5, 0, 0), to within 0.01 eV. Here k is in the reciprocal axes of the conventional cell.", "Its band edges weren't searched for again with spin–orbit coupling, so its gap with that may be too wide."]}, "run_times": {"relaxation_and_ground_state": ["The learned potential PET-MAD, first guess at the structure, which DFT may not use (72 atoms): 25 s on 4 vCPUs (AMD EPYC).", "r²SCAN single point, 18 runs: from 7 s (72 atoms, 8 k-points, light settings) to 6.0 min (72 atoms, 48 k-points, spin-polarised) on 16 vCPUs, summing to 22 min.", "r²SCAN relaxation (72 atoms, 24 k-points, spin-polarised, 8 steps): 66 s on 16 vCPUs (AMD EPYC).", "r²SCAN single point with band energies, 3 runs (72 atoms, spin-polarised): from 90 s (8 k-points, bands at 20 k-points) to 3.5 min (48 k-points, bands at 49 k-points) on 16 vCPUs (Intel Xeon), summing to 7.8 min.", "r²SCAN+SOC single point with band energies (72 atoms, 8 k-points, bands at 20 k-points): 2.4 min on 16 vCPUs (AMD EPYC).", "Together these used 8.8 vCPU-hours."]}}